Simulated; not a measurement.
{"material": "amorphous Hf oxynitride with 50% N", "nominal_atomic_percent": {"Hf": 38.46, "N": 30.77, "O": 30.77}, "how_its_cells_were_made": "The learned potential PET-MAD-S 1.6 cooled 6 melts of about 104 atoms (starting temperature 4400 to 4500 K) at 96 to 300 K/ps, with its pressure corrected to DFT's, to 45% of their starting temperature, and then to 300 K in a few ps. VASP, in r²SCAN+rVV10 without spin, then relaxed each glass's atoms and volume at 0 K. Springs kept the hot anions from pairing. So fast a quench leaves more disorder than a real glass has, and the composition may really crystallise or unmix.", "cell": "Number 2 of 6. One cell's values scatter about the glass's.", "atoms_in_the_cell": {"Hf": 40, "N": 32, "O": 32}, "structure": {"method": "A learned potential's quench, last relaxed in r²SCAN+rVV10 by our DFT code.", "cubic_cell_side_angstrom": 10.933, "positions_angstrom": {"Hf": [[2.51, 0.66, 10.58], [2.57, 2.34, 2.86], [7.1, 7.68, 8.31], [7.81, 10.9, 4.03], [4.72, 0.33, 7.95], [5.26, 1.77, 4.54], [4.55, 5.05, 6.48], [8.91, 6.02, 10.04], [0.5, 6.92, 7.03], [9.48, 4.27, 7.43], [8.04, 1.67, 6.66], [3.56, 3.48, 10.08], [8.72, 3.21, 0.4], [1.07, 4.48, 4.78], [10.65, 1.57, 9.21], [4.04, 8.06, 8.3], [2.99, 10.48, 5.22], [10.12, 0.36, 1.74], [5.99, 4.91, 3.58], [0.56, 4.3, 9.89], [5.04, 9.33, 10.75], [0.34, 8.12, 4.17], [5.64, 8.22, 5.43], [6.64, 3.42, 8.87], [8.58, 6.88, 5.28], [2.58, 6.86, 0.36], [10.47, 8.9, 10.42], [8.01, 8.0, 2.13], [5.0, 10.0, 2.86], [9.21, 9.51, 7.17], [0.03, 0.88, 5.13], [2.37, 2.27, 6.92], [10.62, 6.1, 1.99], [1.94, 10.08, 2.35], [3.1, 6.72, 3.55], [7.71, 0.27, 9.76], [5.72, 6.03, 0.4], [1.58, 9.81, 8.26], [5.83, 2.22, 1.27], [8.74, 3.27, 3.87]], "N": [[4.82, 6.22, 4.68], [4.32, 7.38, 10.27], [3.56, 0.62, 3.49], [5.34, 6.91, 7.27], [7.6, 3.62, 7.18], [1.02, 10.14, 4.21], [8.43, 6.16, 7.97], [7.31, 1.88, 4.76], [10.18, 4.76, 0.46], [0.72, 10.78, 9.81], [7.57, 3.26, 2.17], [3.57, 8.8, 3.83], [3.38, 1.77, 8.82], [9.45, 3.38, 9.31], [4.06, 1.2, 6.17], [1.54, 6.67, 5.04], [5.97, 10.19, 4.64], [9.12, 10.9, 5.63], [6.58, 1.23, 8.18], [1.42, 7.26, 2.23], [1.36, 1.02, 1.77], [7.56, 8.47, 6.47], [1.55, 2.38, 4.77], [9.57, 7.16, 3.4], [1.36, 0.3, 6.77], [3.39, 10.05, 9.29], [8.51, 9.33, 9.28], [8.6, 9.97, 2.35], [10.21, 8.1, 5.9], [9.37, 1.16, 0.03], [9.51, 7.4, 0.63], [2.36, 5.07, 10.44]], "O": [[3.54, 10.06, 1.03], [0.22, 9.61, 1.33], [7.12, 7.71, 4.06], [5.73, 9.34, 8.78], [5.35, 3.7, 5.33], [10.87, 5.76, 8.67], [1.32, 8.0, 10.26], [4.19, 9.47, 6.64], [5.16, 4.08, 0.2], [7.43, 4.74, 10.45], [10.46, 4.41, 3.38], [4.09, 6.26, 1.77], [2.22, 7.86, 7.55], [3.73, 2.08, 0.73], [5.97, 8.71, 1.56], [9.25, 0.65, 8.12], [2.34, 4.52, 3.25], [1.38, 2.48, 10.36], [4.82, 3.16, 2.94], [10.82, 8.65, 8.26], [7.77, 5.0, 4.57], [6.13, 0.82, 2.64], [7.04, 2.28, 10.55], [4.83, 4.19, 8.44], [2.66, 4.34, 6.45], [6.04, 0.13, 0.02], [7.08, 7.18, 10.34], [6.8, 6.06, 2.05], [0.67, 3.05, 7.94], [10.43, 5.38, 5.98], [9.76, 2.71, 5.86], [9.78, 1.47, 3.39]]}}, "density": {"method": "The volume that VASP's r²SCAN+rVV10 gave after the learned potential's quench.", "known_error": "It was 4% from the measured density (root mean square) in 45 oxide glasses and dense films.", "g_per_cm3": 10.3}, "thermal_conductivity": {"method": "Calculated by the harmonic theory of Allen and Feldman, in r²SCAN+rVV10 without spin, by our plane-wave PAW DFT code. That relaxed the cell's atoms again at its volume, to 0.003 eV/Å, and found its force constants by perturbation theory, at 500 eV and Γ. They were interpolated to 4×4×4 wavevectors, with the long-ranged forces of the Born charges. A mode's diffusivity sums its couplings to the others by the heat flux, and we gave that sum's delta function a Gaussian's standard deviation of 1.1 meV, which is four spacings of the lower half of the modes. The modes have Bose–Einstein statistics, and the structure is frozen at every temperature. Anharmonicity, the long free paths of sound waves, any electrons' heat and a film's interfaces are left out.", "known_error": "It usually reads low, and it failed its check on films. For about 55 bulk oxide glasses at room temperature, it gave a median 0.8 of the measured value, and 0.65 to 1.1 for eight in ten. About a quarter of those were measured as diffusivities, which we multiplied by our own heat capacities. For 19 oxide and nitride films the median was 0.8 too, but that range was 0.5 to 1.6, and it predicted the changes between one laboratory's films no better than assuming none. In–Zn and In–Ga–Zn oxides read 0.45 to 0.75, and no oxide of Hf or Zr could be checked. Other temperatures are nearly unchecked, and the cold values can be much lower still, as Si₃N₄'s was at 100 K.", "at_300_k_w_per_m_k": 0.85, "along_x_y_and_z_at_300_k_w_per_m_k": [0.856, 0.836, 0.857], "by_temperature_w_per_m_k": {"100 K": 0.425, "150 K": 0.577, "200 K": 0.696, "250 K": 0.785, "300 K": 0.85, "400 K": 0.932, "500 K": 0.978, "600 K": 1.01}}, "dielectric_response": {"method": "Perturbation theory in r²SCAN+rVV10 by our DFT code, on a shifted 2×2×2 mesh, with the ions' part from the harmonic modes at Γ. One soft mode can dominate that part in a cell.", "known_error": "These weren't themselves checked against measurements. In 356 oxide cells both constants were a median 2% above those of a method in VASP, whose static constant erred by about 25% against measured oxides. That one was 1.6 to 1.8 times too high for five of nine films with much La or Zr, and only 0.4 to 0.6 of the four highest measured constants, those of Nb₂O₅, SrTa₂O₆, LaLuO₃ and a bismuth borate.", "electronic_dielectric_constant": 6.2, "static_dielectric_constant": 27.1, "mean_born_charges_e": {"Hf": 4.93, "N": -3.37, "O": -2.79}}, "notes_on_the_results": {"remarks": ["2 of the 6 melts showed Bragg peaks at first, and ended amorphous only when cooled again, faster."]}, "run_times": ["r²SCAN+rVV10 relaxation, perturbation theory with a field and Allen–Feldman sums in our DFT code (104 atoms): 1,060 s on 16 vCPUs (AMD EPYC)."]}